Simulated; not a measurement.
{"formula": "Sr3CaGe2", "space_group": "Ibam", "property": "spin–orbit splittings at the band edges", "method": {"name": "r²SCAN with spin–orbit coupling", "program": "dft", "known_error": "In our tests on 11 semiconductors with no atom heavier than tellurium, r²SCAN's split-off energies were typically 5% under the measured ones (in Carrier and Wei, arXiv:cond-mat/0403409), while its gaps are usually too narrow, and its spin splittings have had only one test against measurement (Sakano et al., arXiv:1205.3005)."}, "notes": ["The bands, and so the gap, were made self-consistent with spin–orbit coupling, with no atom moved.", "The crystal has an inversion, which with time reversal keeps every level twofold, so no band's spins are split.", "Coordinates of k are in the reciprocal axes of the conventional cell."], "structure": {"cell": {"a": 7.453, "b": 15.444, "c": 7.129}, "sites": [["Sr", "4a", 0, 0, 0.25], ["Sr", "8j", 0.1928, 0.3107, 0], ["Ca", "4b", 0.5, 0, 0.25], ["Ge", "8j", 0.2313, 0.6135, 0]], "relaxed_in": "r²SCAN", "starting_structure": "a calculated one from the Alexandria database"}, "values": {"r²SCAN_gap_without_the_coupling_eV": 0.61, "r²SCAN_gap_with_the_coupling_eV": 0.61, "valence_top_at": "Γ", "conduction_bottom_at": "zone-boundary point k = (0, 1, 0)", "valence_spin_splitting_meV": 0, "valence_spin_splitting_coefficient_α_eV_Å": 0, "conduction_spin_splitting_meV": 0, "conduction_spin_splitting_coefficient_α_eV_Å": 0}, "ground_state": {"method": "r²SCAN", "program": "dft", "energy_above_hull_meV_per_atom": 68, "magnetic_order": "none"}, "notes_on_the_results": {"notes": ["Without the coupling, neither edge is a threefold level that lies clear of the other bands, so no split-off energy is given.", "The remaining notes are on the crystal's structure and ground state.", "At its size, the gap in r²SCAN is typically 20 to 40% too narrow, by our tests, and can be under half the real one."]}, "run_times": {"this_property": ["r²SCAN+SOC single point with band energies (12 atoms, 36 k-points, with a search for the band edges over many further k-points): 19 s on 16 vCPUs (AMD EPYC)."]}}